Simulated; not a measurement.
{"material": "amorphous SiO₂/largely crystalline HfO₂ with an oxide layer of 75% Sc and 25% Gd", "family": "dipole layers between amorphous silica and largely crystalline hafnia", "design": {"dopant": "Sc", "codopant": "Gd", "share": 25}, "added_cations_1e14_per_cm2": {"Gd": 1.81, "Sc": 5.44}, "method": "Learned potentials made this structure. NEP89 quenched the two films, and PET-MAD relaxed them, and then, with every mass set to 25 u, melted the middle of the stack at 5000 K, held it at 3200 K for 4.5 ps, cooled it to 1400 K in 9 ps and then to 100 K, and relaxed it. r²SCAN in VASP at 420 eV (PAW, Γ point, dipole correction) then relaxed it for up to 12 steps, towards 0.12 eV/Å. Atoms tagged 0 stayed where the potentials put them, and those tagged 2 moved as one body. A threshold shift is the vacuum step of a blank, which is the same stack with a layer of HfO₂, less this stack's. The learned potential is poor for open 4f shells, so it melted Y in place of Gd, and only the DFT relaxation tells the two apart. There Gd is trivalent, with its 4f electrons held in the core, so their levels are left out of the gap. Our DFT code has no PAW file of Eu, Gd or Yb with 4f in the core, so VASP calculated these cells. The undoped ones are our DFT code's.", "check_against_measurements": "This method missed its check: for six elements, differences between mean shifts were 0.32 V off, where 0.25 was allowed and predicting no change gives 0.44. That supports a large change's direction, and not its size. The other quantities are unchecked. Measured with Gd alone, in other stacks: about −0.35 V from a cap of unknown dose, though +0.11 V without the gate's silicon overlayer (Caraveo-Frescas et al., Applied Physics Letters, 2012). Measured with Sc alone, in other stacks: −0.05 V for a whole film of its oxide, with fixed charge taken out (Adachi et al., ECS Transactions 11(4), 157, 2007).", "limits": "There is no silicon channel, gate metal or fixed charge, and the layer was put at the interface by hand. The potentials have no explicit long-range electrostatics. PET-MAD's energies favour large dipoles more than r²SCAN's do, so it probably exaggerates differences between layers. The slab's free faces can set its gap. The melt's height is fixed by an assumed volume for each oxide, which the added thickness mostly repeats.", "note": "This is one small glass. Its step scatters from glass to glass by 0.6 to 1.2 V, depending on the layer, so only the mean of many is a prediction. A state's shares are of its weight inside VASP's PAW spheres, and another division would give other shares.", "zero_of_the_shifts": "The blank only adds HfO₂ to HfO₂, which should shift nothing, yet its vacuum step lies 0.26 ± 0.05 V from that of the stack with no layer, for an unknown cause. So the zero of these shifts is unsure by about that much, and those from the blank were mostly more negative than the measured ones.", "threshold_shift_of_all_cells_V": {"mean": -0.302, "standard_error": 0.073, "cells": 128, "mean_from_the_stack_with_no_layer": -0.037}, "r2SCAN": {"vacuum_step_hafnia_less_silica_eV": -0.685, "slab_gap_eV": 3.755, "highest_filled_state_shares": {"Si": 0.0, "O": 0.9, "Hf": 0.09, "Sc": 0.01, "Gd": 0.0}, "lowest_empty_state_shares": {"Si": 0.01, "O": 0.08, "Hf": 0.03, "Sc": 0.83, "Gd": 0.05}, "threshold_shift_V": -1.009, "largest_force_left_eV_per_angstrom": 0.12, "dopants": {"Gd": {"effective_coordination_number": 4.82, "oxygen_bond_angstrom": 2.258, "share_of_its_oxygens_on_Si": 0.91, "share_of_its_oxygens_on_Hf": 0.09}, "Sc": {"effective_coordination_number": 4.87, "oxygen_bond_angstrom": 2.076, "share_of_its_oxygens_on_Si": 0.62, "share_of_its_oxygens_on_Hf": 0.42}}, "Si_O_Si_bridges": 38, "oxygens_on_one_Si": 20, "O_O_bonds": 0}, "structure_from_the_learned_potentials": {"cell_angstrom": [10.5, 10.5, 29.0], "elements": "Si O O O O O Si O O O O O Si Si O Si O O O Si O O O Si O Si Si Si O O Si Si O Si Si Si O O O Si Si O Si O O Si O O O O O Si O Si O O O O Si O Si O Si O O O O O O O O O O O O O O O Hf Hf O O O O O Hf Hf Hf Hf O O O O O O O Hf O Hf Hf O Hf O Hf Hf O O O O O Hf O O O O O O Hf O O O Hf O O Hf Hf O Hf O O Hf O Hf Hf O Hf O O O O O O Hf Hf O O Sc O Gd O O O O O Sc O O Sc Sc O Gd Sc O Sc", "tags": "11011111001111111000010010000111011000100000100000101010101000101110011111122212122121211121221121222221222111211212211212111112221221221112221111111111111111111111", "positions_angstrom": [[9.638, 2.352, 11.717], [2.016, 4.749, 12.965], [5.498, 1.942, 7.85], [5.104, 7.83, 11.794], [0.414, 2.275, 12.733], [3.624, 8.322, 9.689], [2.651, 7.013, 9.463], [4.49, 4.822, 15.594], [8.62, 5.064, 6.75], [3.021, 6.167, 8.056], [2.216, 8.694, 16.002], [8.9, 6.382, 11.996], [5.015, 8.682, 10.474], [5.824, 3.985, 12.245], [6.959, 8.902, 16.618], [1.165, 9.333, 14.918], [9.453, 4.002, 11.448], [2.45, 4.68, 5.847], [6.457, 4.384, 8.079], [3.416, 8.642, 6.311], [3.221, 0.674, 7.49], [8.31, 5.683, 9.367], [1.993, 8.897, 7.107], [6.089, 3.212, 7.027], [10.43, 8.326, 14.828], [8.752, 9.887, 7.372], [2.376, 6.126, 6.541], [6.188, 8.374, 7.862], [5.011, 3.895, 6.024], [3.776, 1.697, 9.966], [3.135, 5.751, 12.396], [4.49, 1.269, 11.348], [9.232, 0.253, 6.072], [8.398, 5.25, 10.954], [6.023, 4.236, 15.416], [0.744, 7.982, 7.633], [3.233, 3.182, 7.842], [9.786, 8.64, 7.544], [1.138, 7.57, 9.17], [7.53, 5.58, 7.866], [8.826, 3.444, 6.651], [0.48, 1.343, 7.69], [0.002, 1.269, 6.13], [3.533, 9.895, 5.28], [3.254, 6.954, 13.514], [3.462, 3.5, 6.243], [7.404, 2.807, 6.18], [4.726, 8.61, 7.244], [8.807, 0.345, 8.691], [3.287, 2.171, 5.336], [4.5, 4.865, 12.259], [3.953, 1.818, 8.391], [8.345, 1.823, 12.512], [2.821, 0.724, 5.883], [2.71, 6.198, 10.862], [9.991, 2.781, 5.723], [6.435, 3.905, 13.788], [9.069, 2.975, 8.193], [6.424, 9.077, 15.146], [6.768, 6.92, 7.444], [9.789, 1.638, 8.75], [0.836, 6.633, 6.703], [10.413, 1.662, 15.996], [7.237, 9.408, 7.198], [5.056, 10.246, 11.081], [10.152, 1.756, 10.306], [3.499, 1.011, 12.571], [3.229, 7.18, 5.63], [1.272, 0.677, 5.369], [6.927, 4.642, 11.293], [5.552, 2.422, 11.8], [6.237, 8.55, 9.449], [1.066, 7.588, 18.209], [8.841, 5.321, 19.997], [8.871, 1.891, 20.111], [10.067, 5.338, 23.67], [2.01, 5.344, 23.71], [7.578, 3.596, 21.902], [2.174, 1.589, 18.555], [0.862, 0.089, 23.29], [6.06, 0.738, 17.838], [10.104, 3.588, 21.713], [2.011, 8.838, 23.71], [4.009, 7.342, 17.698], [4.812, 5.35, 23.651], [10.082, 0.253, 19.605], [3.442, 8.843, 22.175], [10.468, 3.776, 19.453], [2.626, 3.766, 16.308], [3.66, 8.82, 19.93], [4.813, 1.85, 23.653], [0.869, 1.968, 19.986], [10.104, 7.09, 21.714], [4.853, 7.095, 21.693], [8.979, 7.27, 17.711], [3.598, 1.771, 20.038], [8.695, 5.346, 22.198], [4.142, 5.327, 19.932], [8.694, 1.846, 22.197], [0.862, 7.091, 23.292], [7.58, 7.098, 21.902], [6.103, 0.098, 23.285], [4.812, 8.848, 23.649], [2.598, 8.803, 18.103], [0.864, 3.59, 23.292], [2.324, 0.09, 21.892], [4.852, 3.593, 21.697], [7.096, 5.186, 16.109], [9.238, 8.777, 19.994], [6.723, 6.706, 18.742], [6.104, 3.597, 23.285], [6.507, 3.904, 18.581], [6.18, 9.013, 19.656], [7.252, 5.348, 23.714], [3.611, 0.138, 17.807], [2.326, 3.593, 21.895], [10.067, 8.846, 23.669], [7.742, 8.696, 18.388], [6.2, 2.669, 15.849], [2.014, 1.84, 23.709], [6.136, 1.83, 20.057], [6.104, 7.098, 23.282], [10.217, 5.316, 17.885], [0.673, 0.397, 15.192], [4.981, 7.144, 19.514], [8.037, 5.272, 17.934], [9.656, 5.854, 14.865], [3.444, 1.843, 22.178], [7.255, 1.849, 23.72], [7.576, 0.1, 21.903], [4.864, 3.472, 19.547], [7.252, 8.849, 23.715], [3.442, 5.345, 22.177], [5.034, 0.162, 19.54], [2.324, 7.093, 21.89], [8.694, 8.849, 22.196], [1.405, 10.138, 19.059], [3.978, 2.838, 17.686], [1.008, 5.334, 20.123], [4.851, 0.096, 21.696], [10.072, 1.84, 23.666], [10.102, 0.086, 21.71], [10.316, 6.789, 19.577], [7.552, 1.984, 18.572], [3.197, 2.033, 15.277], [8.893, 3.352, 17.982], [7.372, 1.742, 14.277], [8.899, 1.73, 15.472], [0.118, 4.386, 13.624], [4.95, 8.356, 15.034], [1.618, 3.488, 18.011], [8.534, 0.104, 18.295], [1.986, 9.721, 13.575], [7.42, 8.49, 14.039], [3.673, 6.811, 15.64], [0.292, 1.3, 17.504], [1.996, 5.671, 15.958], [0.208, 6.639, 16.485], [1.958, 1.397, 13.764], [0.775, 2.968, 15.377], [4.075, 9.073, 13.177], [8.953, 7.344, 13.76], [6.036, 0.173, 14.77], [4.813, 1.273, 16.393]]}, "structure_after_r2SCAN": {"cell_angstrom": [10.5, 10.5, 29.0], "elements": "Si O O O O O Si O O O O O Si Si O Si O O O Si O O O Si O Si Si Si O O Si Si O Si Si Si O O O Si Si O Si O O Si O O O O O Si O Si O O O O Si O Si O Si O O O O O O O O O O O O O O O Hf Hf O O O O O Hf Hf Hf Hf O O O O O O O Hf O Hf Hf O Hf O Hf Hf O O O O O Hf O O O O O O Hf O O O Hf O O Hf Hf O Hf O O Hf O Hf Hf O Hf O O O O O O Hf Hf O O Sc O Gd O O O O O Sc O O Sc Sc O Gd Sc O Sc", "tags": "11011111001111111000010010000111011000100000100000101010101000101110011111122212122121211121221121222221222111211212211212111112221221221112221111111111111111111111", "positions_angstrom": [[9.416, 2.27, 11.656], [1.754, 4.669, 12.877], [5.498, 1.942, 7.85], [5.062, 7.793, 11.805], [0.121, 2.247, 12.731], [3.599, 8.273, 9.708], [2.614, 6.989, 9.457], [4.185, 4.769, 15.435], [8.62, 5.064, 6.75], [3.021, 6.167, 8.056], [1.939, 8.703, 15.853], [8.754, 6.262, 12.006], [4.996, 8.646, 10.49], [5.64, 3.982, 12.181], [6.698, 8.928, 16.489], [0.871, 9.335, 14.785], [9.202, 3.904, 11.358], [2.45, 4.68, 5.847], [6.457, 4.384, 8.079], [3.416, 8.642, 6.311], [3.221, 0.674, 7.49], [8.262, 5.696, 9.361], [1.993, 8.897, 7.107], [6.089, 3.212, 7.027], [10.142, 8.322, 14.72], [8.752, 9.887, 7.372], [2.376, 6.126, 6.541], [6.188, 8.374, 7.862], [5.011, 3.895, 6.024], [3.74, 1.705, 9.952], [2.902, 5.655, 12.343], [4.38, 1.221, 11.348], [9.232, 0.253, 6.072], [8.223, 5.193, 10.917], [5.734, 4.22, 15.294], [0.744, 7.982, 7.633], [3.233, 3.182, 7.842], [9.786, 8.64, 7.544], [1.115, 7.58, 9.166], [7.53, 5.58, 7.866], [8.826, 3.444, 6.651], [0.48, 1.343, 7.69], [0.002, 1.269, 6.13], [3.533, 9.895, 5.28], [3.002, 6.896, 13.403], [3.462, 3.5, 6.243], [7.404, 2.807, 6.18], [4.726, 8.61, 7.244], [8.807, 0.345, 8.691], [3.287, 2.171, 5.336], [4.267, 4.77, 12.202], [3.953, 1.818, 8.391], [8.092, 1.688, 12.338], [2.821, 0.724, 5.883], [2.571, 6.114, 10.8], [9.991, 2.781, 5.723], [6.276, 3.967, 13.695], [9.069, 2.975, 8.193], [6.134, 9.065, 15.03], [6.768, 6.92, 7.444], [9.789, 1.638, 8.75], [0.836, 6.633, 6.703], [10.076, 1.649, 15.855], [7.237, 9.408, 7.198], [4.979, 10.222, 11.061], [10.125, 1.731, 10.303], [3.312, 0.946, 12.491], [3.229, 7.18, 5.63], [1.272, 0.677, 5.369], [6.71, 4.643, 11.186], [5.424, 2.374, 11.853], [6.214, 8.546, 9.451], [0.751, 7.548, 18.098], [8.478, 5.286, 19.844], [8.522, 1.866, 19.938], [9.694, 5.3, 23.487], [1.637, 5.306, 23.526], [7.205, 3.558, 21.718], [1.803, 1.547, 18.418], [0.489, 0.05, 23.107], [5.699, 0.724, 17.683], [9.731, 3.549, 21.53], [1.638, 8.799, 23.526], [3.665, 7.317, 17.553], [4.438, 5.312, 23.468], [9.723, 0.221, 19.441], [3.069, 8.804, 21.992], [10.107, 3.721, 19.305], [2.274, 3.737, 16.189], [3.288, 8.779, 19.767], [4.44, 1.811, 23.47], [0.511, 1.912, 19.844], [9.731, 7.052, 21.53], [4.48, 7.056, 21.51], [8.64, 7.22, 17.606], [3.242, 1.743, 19.866], [8.322, 5.307, 22.014], [3.803, 5.291, 19.749], [8.321, 1.808, 22.014], [0.489, 7.052, 23.109], [7.207, 7.059, 21.719], [5.73, 0.06, 23.102], [4.438, 8.809, 23.466], [2.258, 8.784, 17.956], [0.49, 3.551, 23.109], [1.951, 0.052, 21.708], [4.479, 3.555, 21.514], [6.767, 5.191, 16.007], [8.879, 8.738, 19.832], [6.371, 6.686, 18.596], [5.731, 3.558, 23.101], [6.16, 3.874, 18.432], [5.797, 8.984, 19.474], [6.878, 5.309, 23.531], [3.258, 0.116, 17.667], [1.953, 3.555, 21.712], [9.694, 8.808, 23.486], [7.397, 8.642, 18.277], [5.875, 2.633, 15.661], [1.64, 1.801, 23.526], [5.778, 1.793, 19.89], [5.731, 7.059, 23.098], [9.876, 5.273, 17.767], [0.392, 0.399, 15.064], [4.625, 7.113, 19.355], [7.692, 5.24, 17.821], [9.305, 5.867, 14.817], [3.07, 1.804, 21.994], [6.881, 1.811, 23.536], [7.203, 0.061, 21.72], [4.517, 3.439, 19.385], [6.878, 8.811, 23.532], [3.069, 5.307, 21.994], [4.675, 0.138, 19.38], [1.95, 7.054, 21.707], [8.321, 8.81, 22.013], [1.03, 10.103, 18.86], [3.634, 2.83, 17.53], [0.645, 5.272, 19.977], [4.478, 0.058, 21.513], [9.698, 1.801, 23.483], [9.729, 0.048, 21.527], [9.975, 6.736, 19.435], [7.196, 1.948, 18.42], [2.851, 2.038, 15.142], [8.535, 3.319, 17.826], [7.043, 1.68, 14.095], [8.571, 1.674, 15.294], [-0.213, 4.415, 13.536], [4.706, 8.265, 14.936], [1.26, 3.429, 17.872], [8.156, 0.068, 18.176], [1.669, 9.699, 13.422], [7.166, 8.573, 13.907], [3.389, 6.751, 15.538], [-0.093, 1.27, 17.37], [1.673, 5.634, 15.823], [-0.112, 6.62, 16.398], [1.697, 1.361, 13.623], [0.421, 2.982, 15.3], [3.812, 9.033, 13.097], [8.66, 7.358, 13.698], [5.656, 0.128, 14.615], [4.458, 1.254, 16.25]]}, "run_times": ["melt and quench of 2 cells with the learned potential PET-MAD, 64 runs (164 atoms): 2,049 to 6,253 s each on 4 vCPUs (AMD EPYC, Intel Xeon).", "r²SCAN relaxation in VASP, 128 runs (164 atoms): 1,185 to 4,456 s each on 16 vCPUs (AMD EPYC, Intel Xeon).", "HSE06 single point in VASP, 4 runs (164 atoms): 1,251 to 1,996 s each on 16 vCPUs (AMD EPYC, Intel Xeon)."]}